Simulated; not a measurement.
{"formula": "TlBeMnTe3", "space_group": "Cmcm", "property": "Bader charges", "method": {"name": "r²SCAN+rVV10, with Bader's analysis of the density", "program": "our DFT code", "known_error": "In our tests on over 100 crystals, our DFT code's and VASP's mean charges of an element differed by 0.01 e in the median, and by about 0.3 e at most, in perchlorates, where our DFT code's match a calculation with all the electrons."}, "notes": ["Sites are numbered by element in the order of the structure's list, and are given only where an element's atoms differ by 0.05 e or more.", "A Bader charge is not an oxidation state: in a salt it's usually smaller, and in an alloy it also counts how the atoms share the space.", "Our own script averages the atoms' charges, and gives any maximum of the density on a bond between two like atoms of a non-metal or metalloid to those atoms.", "Electrons between the atoms, as in an electride, count as an atom's unless the density has a maximum there.", "The values leave out spin–orbit coupling.", "The remaining notes are on the crystal's structure and ground state.", "r²SCAN+rVV10 can give a metal moments that are too large, or that the real one lacks, and can choose the wrong order."], "structure": {"cell": {"a": 4.01, "b": 14.778, "c": 10.821}, "sites": [["Tl", "4c", 0, 0.2511, 0.25], ["Be", "4c", 0, 0.5398, 0.25], ["Mn", "4a", 0, 0, 0], ["Te", "4c", 0, 0.94, 0.25], ["Te", "8f", 0, 0.3741, 0.5566]], "relaxed_in": "r²SCAN+rVV10", "starting_structure": "a calculated one from the Open Quantum Materials Database"}, "values": {"mean_charges_e": {"Tl": 0.5, "Be": 1.54, "Mn": 0.98, "Te": -1.01}, "charges_of_unlike_sites_e": {"Te1": -1.13, "Te2": -0.94}, "mean_basin_volumes_Å3": {"Tl": 29.5, "Be": 3.1, "Mn": 13.0, "Te": 38.2}}, "ground_state": {"method": "r²SCAN+rVV10", "program": "our DFT code", "energy_above_hull_meV_per_atom": 54, "magnetic_order": "ferromagnetic"}, "run_times": {"this_property": ["Our DFT code, r²SCAN+rVV10 single point with Bader charges (12 atoms, 288 k-points, spin-polarised): 66 s on 16 vCPUs (Intel Xeon)."]}}